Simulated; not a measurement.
{"property": "local vibrational modes of a defect", "host": "bulk 2H-WS₂", "formula": "WS2", "defect": "N on a site of S paired with an interstitial H", "symbol": "N_S–H_i", "charge": "0", "space_group_of_the_host": "P6_3/mmc", "series": ["Local modes of an interstitial H paired with another defect, in bulk 2H-WS₂", "Local modes of N_S–H_i in bulk 2H-WS₂, by charge", "Local modes of N_S–H_i(0) across hosts"], "method": "Every value is calculated by DFT, and not measured, in the plane-wave PAW program VASP 6.6.1, and is in the meta-GGA r²SCAN unless it's under another method's name. The cell has 72 sites, on the measured lattice (Schutte et al., Journal of Solid State Chemistry, 1987, doi:10.1016/0022-4596(87)90057-0), with one mean-value k-point, a cutoff of 500 eV and the PAW files H_GW, N_GW_new, S_GW and W_sv_GW. Each run began with a rough one in PBEsol. The form and spin that it starts from were the lowest at this charge in HSE06, in a search of many sites, shapes and spins in our DFT code, on an earlier build, in which this charge is stable for some Fermi levels. That leaves out states whose carrier spreads into the host's bands. Such a search misses a lower form in about 4% of cases. r²SCAN relaxed that start, and moved each light atom (H#2 and N#1) by ±0.02 Å along three axes. The other force constants began as the perfect supercell's in r²SCAN, with guessed springs for new bonds. Those that a local mode needs were then calculated, by further moves along it, until at least 95% of it lay along calculated moves. That analysis is by our own code. To compare methods, the screened hybrid HSE06 and the GGAs PBEsol and RPBE were each set to relax the defect in that cell, and to move it there along the highest of those modes, up to three (only the highest of a degenerate set), allowing for a small change in their shape. All keep that one lattice. Each method's own would change its values. A stretch's anharmonic levels solve Schrödinger's equation on r²SCAN's curve along that mode alone. That leaves out its coupling to bends, rotation and the neighbours' own motion, which matters most for H between two atoms or in a strong hydrogen bond. There is no dispersion term, spin–orbit coupling, temperature or zero-point expansion of the lattice.", "lab_check": "For modes of H, r²SCAN passed a check against 43 measured lines, mostly stretches, in Si, Ge, III–V and II–VI compounds and oxides. Taking the anharmonic fundamental where one is given, it was 3.3% off on average and 12% at worst, and its changes between defects in one host were 15% off, with the right sign in all 61 that were over 3%. Ten of those stretches have only a harmonic value, which was 5% too high on average. With the same anharmonic shifts, HSE06 was about 4% off (mostly too high), PBEsol 6% (mostly too low) and RPBE 3%. For modes of heavier atoms, r²SCAN passed a check against 45 measured lines in semiconductors, with none in an oxide. It found no mode for one. Its harmonic values of the rest were 2.0% off on average and 9% at worst, and its changes between defects in one host were 8% off, with the right sign in 269 of the 270 that were over 3%. HSE06 was about 2% off, and PBEsol and RPBE 3 to 4% too low. Over both H and heavier atoms, 45 isotope shifts were 4.6% off. Most of the measured lines were read in abstracts, reviews and tables, and no mode in a gap of the host's bands was among them.", "known_error": "In 95 defects in oxides, nitrides and other crystals with wide gaps, a cell of about twice this size changed local modes by 0.5% on average and 2.6% at most, but for one that relaxed otherwise. A 2×2×2 k-mesh changed those of about 120 defects by 0.2% on average and 3% at most. Harder PAW files at 950 eV changed 115 defects' modes by 0.5% on average and 7% at most. Moving every atom changed three defects' by at most 0.2%. A mode near a band's edge can count as local in one cell and not in another, and one can be missed if it's weakly localised, above all in a gap, or if it lies mostly on a displaced neighbour. Under 1,000 cm⁻¹ HSE06's values, which come from its forces, are now and then rough. ", "definitions": "A local mode here lies outside the perfect crystal's phonon bands (over 1% above their top, or in a gap and 2.5% clear of them), and has at least 30% of its kinetic energy on the light atoms and their neighbours. The defect's other atoms may have modes of their own, which are given apart, and only where they were calculated and lie over 2% above the bands. The point group is that of the atoms within about 3 Å of the defect, to 0.05 Å. Modes that it makes degenerate are given as one, at their mean, since the cell's shape and its k-points can split them, and can lower the point group too. Wavenumbers are harmonic unless they're called anharmonic, and are for each element's commonest isotope. Whether a mode shows in infrared absorption or Raman scattering isn't calculated. A light atom's force constants and own wavenumbers are with every other atom held, along its three principal axes, and aren't lines of a spectrum. Its quartiles are those of the wavenumbers among which its kinetic energy along that axis is shared once all atoms move. Inside the host's bands these are rough, since they rest mostly on the perfect crystal's force constants, and are no sharp lines. A small v is a vacancy.", "notes": ["In its shape's description a list of an atom's neighbours stops at twelve, so more can lie within its range of lengths."], "structure_in_r²SCAN": {"shape": "One N lies 0.48 Å from a 3-fold site of S, with 1 H at 1.02 Å and 3 W at 2.09 Å. One H lies between the sites, with 1 N at 1.02 Å, 3 W at 2.77 Å and 8 S at 3.08 to 3.15 Å. Those two atoms are 1.02 Å apart.", "point_group": "C3v", "atoms_Å": {"N#1": "0.000 0.000 0.000", "H#2": "0.001 -0.002 1.017", "W#3": "-1.538 0.887 -1.107", "W#4": "1.540 0.887 -1.107", "W#5": "0.001 -1.776 -1.109"}, "largest_force_left_eV/Å": 0.004}, "electrons_in_r²SCAN": {"net_spin_μB": 0, "least_gap_within_one_spin_at_the_k_point_eV": 1.61, "energies_of_other_net_spins_above_it_unrelaxed_eV": {"2 μB": 1.57}}, "top_of_the_host's_phonon_bands_in_r²SCAN": "449 cm⁻¹, from the force constants of a perfect cell of 120 sites. Those lack the long-range field of the longest longitudinal optical waves, which may lie higher, or in a gap. Without that field a gap among the optical bands can also close, and a mode in it then isn't listed.", "local_modes": [{"r²SCAN_wavenumber_cm⁻¹": 3465, "degeneracy": 1, "lies": "671% above the host's phonon bands", "motion": "It mainly stretches N#1–H#2.", "shares_of_its_kinetic_energy": {"H#2": 0.93, "N#1": 0.07}, "moves_for_a_longest_of_1": {"N#1": "0.00 0.00 -0.07", "H#2": "0.00 0.00 1.00"}, "changes_of_bonds_with_those_moves": {"N#1–H#2": 1.07}, "direction_of_H#2's_move": "0° from the c axis", "isotopes_in_r²SCAN": [{"change": "D in place of H at H#2", "wavenumber_cm⁻¹": 2537, "shift_cm⁻¹": -928.9, "ratio_of_H's_to_D's": 1.366}, {"change": "¹⁵N in place of ¹⁴N at N#1", "wavenumber_cm⁻¹": 3458, "shift_cm⁻¹": -7.9}], "anharmonic_in_r²SCAN": {"fundamental_cm⁻¹": 3312, "change_from_the_harmonic_%": -4.4, "first_overtone_cm⁻¹": 6468, "fundamental_with_D_cm⁻¹": 2455, "ratio_of_H's_to_D's": 1.349, "change_in_N#1–H#2_in_Å_and_energy_in_eV": ["-0.259 2.619", "-0.129 0.466", "0.000 0.000", "0.129 0.265", "0.259 0.824", "0.388 1.458"]}, "by_method_cm⁻¹": {"r²SCAN": 3465, "HSE06": 3525, "PBEsol": 3358, "RPBE": 3431}, "methods'_range_as_%_of_their_mean": 4.8}, {"r²SCAN_wavenumber_cm⁻¹": 908, "degeneracy": 2, "split_in_this_cell_into_cm⁻¹": [911, 906], "lies": "102% above the host's phonon bands", "motion": "H#2 moves across its bond to N#1: a bend, or wag.", "shares_of_its_kinetic_energy": {"H#2": 0.89, "N#1": 0.11}, "isotopes_in_r²SCAN": [{"change": "D in place of H at H#2", "wavenumber_cm⁻¹": 699, "shift_cm⁻¹": -208.9, "ratio_of_H's_to_D's": 1.299}, {"change": "¹⁵N in place of ¹⁴N at N#1", "wavenumber_cm⁻¹": 905, "shift_cm⁻¹": -3.3}], "by_method_cm⁻¹": {"r²SCAN": 911, "HSE06": 934, "PBEsol": 875, "RPBE": 887}, "methods'_range_as_%_of_their_mean": 6.5}, {"r²SCAN_wavenumber_cm⁻¹": 628, "degeneracy": 1, "lies": "40% above the host's phonon bands", "shares_of_its_kinetic_energy": {"N#1": 0.86, "H#2": 0.06}, "moves_for_a_longest_of_1": {"N#1": "0.00 0.00 0.99", "H#2": "0.01 -0.02 1.00"}, "changes_of_bonds_with_those_moves": {"N#1–W#3": 0.56, "N#1–W#4": 0.55, "N#1–W#5": 0.55}, "direction_of_N#1's_move": "0° from the c axis", "isotopes_in_r²SCAN": [{"change": "D in place of H at H#2", "wavenumber_cm⁻¹": 608, "shift_cm⁻¹": -19.6, "ratio_of_H's_to_D's": 1.032}, {"change": "¹⁵N in place of ¹⁴N at N#1", "wavenumber_cm⁻¹": 610, "shift_cm⁻¹": -18.4}], "by_method_cm⁻¹": {"r²SCAN": 628, "HSE06": 638, "PBEsol": 613, "RPBE": 610}, "methods'_range_as_%_of_their_mean": 4.4}, {"r²SCAN_wavenumber_cm⁻¹": 549, "degeneracy": 2, "split_in_this_cell_into_cm⁻¹": [551, 547], "lies": "22% above the host's phonon bands", "shares_of_its_kinetic_energy": {"N#1": 0.84, "H#2": 0.11}, "isotopes_in_r²SCAN": [{"change": "D in place of H at H#2", "wavenumber_cm⁻¹": 506, "shift_cm⁻¹": -42.5, "ratio_of_H's_to_D's": 1.084}, {"change": "¹⁵N in place of ¹⁴N at N#1", "wavenumber_cm⁻¹": 533, "shift_cm⁻¹": -15.7}]}], "light_atoms_in_r²SCAN": [{"atom": "H#2", "neighbours_Å": {"N#1": 1.017}, "principal_axes": [{"axis": "0.00 0.00 1.00", "force_constant_eV/Å²": 41.5, "own_wavenumber_cm⁻¹": 3348, "quartiles_cm⁻¹": [3470, 3470, 3470]}, {"axis": "0.99 -0.13 0.00", "force_constant_eV/Å²": 2.85, "own_wavenumber_cm⁻¹": 877, "quartiles_cm⁻¹": [910, 910, 910]}, {"axis": "0.13 0.99 0.00", "force_constant_eV/Å²": 2.81, "own_wavenumber_cm⁻¹": 870, "quartiles_cm⁻¹": [910, 910, 910]}], "harmonic_zero_point_energy_saved_by_D_meV": 90}, {"atom": "N#1", "neighbours_Å": {"H#2": 1.017, "W#3": 2.093, "W#4": 2.094, "W#5": 2.094}, "principal_axes": [{"axis": "0.00 0.00 1.00", "force_constant_eV/Å²": 60.4, "own_wavenumber_cm⁻¹": 1083, "quartiles_cm⁻¹": [630, 630, 630]}, {"axis": "0.99 -0.11 0.00", "force_constant_eV/Å²": 18.0, "own_wavenumber_cm⁻¹": 592, "quartiles_cm⁻¹": [550, 550, 550]}, {"axis": "0.11 0.99 0.00", "force_constant_eV/Å²": 17.8, "own_wavenumber_cm⁻¹": 589, "quartiles_cm⁻¹": [550, 550, 550]}]}], "bonds_by_method_Å": {"N#1–H#2": {"r²SCAN": 1.017, "HSE06": 1.014, "PBEsol": 1.029, "RPBE": 1.02}}, "host_crystal": {"primitive_cell_Å": ["3.1530 0.0000 0.0000", "-1.5765 2.7306 0.0000", "0.0000 0.0000 12.3230"], "supercell_matrices": {"72 sites": [[-2, 2, 0], [-4, -2, 0], [1, 0, 1]]}}, "run_times": ["r²SCAN relaxation, force constants and local modes, in VASP, in the small cell (73 atoms): 4,765 s on 16 vCPUs (AMD EPYC).", "HSE06 relaxation and displacements, in VASP, in the small cell (73 atoms): 3,533 s on 32 vCPUs (AMD EPYC).", "PBEsol relaxation and displacements, in VASP, in the small cell (73 atoms): 406 s on 16 vCPUs (Intel Xeon).", "RPBE relaxation and displacements, in VASP, in the small cell (73 atoms): 584 s on 16 vCPUs (AMD EPYC).", "r²SCAN single point at another spin, in VASP, in the small cell (73 atoms): 247 s on 16 vCPUs (Intel Xeon)."]}